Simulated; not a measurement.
{"formula": "K3SbS4", "space_group": "I-43m", "property": "electronic permittivity and Born charges", "method": {"name": "HSE06 perturbation theory, with the ions held, on the structure from r²SCAN+rVV10", "program": "dft", "known_error": "In our tests of HSE06 on 19 crystals without moments, the electronic permittivity was typically 2% from the measured one, and at worst 35% too low."}, "notes": ["The indices and the reflectance, at normal incidence, hold well below the gap and above the vibrations, and the polarisability is by Clausius and Mossotti's relation.", "Tensors have x along a and y in the plane of a and b, and a Born tensor is that of the atom at its site's listed position, with a row for each direction of the field.", "The structure's stability wasn't tested in HSE06.", "The values leave out spin–orbit coupling.", "The remaining notes are on the crystal's structure and ground state.", "A real form can lie above another if it is made at high pressure or temperature. DFT can also misrank two forms, as r²SCAN puts rutile above anatase, and hcp Co above bcc.", "The gap in r²SCAN+rVV10 is typically 20 to 30% too narrow, by our tests."], "values": {"electronic_permittivity": 3.68, "refractive_index": 1.92, "principal_refractive_indices": [1.919, 1.919, 1.919], "birefringence": 0.0, "reflectance_below_the_gap": 0.099, "electronic_polarisability_Å3_per_formula_unit": 25.3, "electronic_permittivity_tensor": [[3.68, 0, 0], [0, 3.68, 0], [0, 0, 3.68]], "born_charges_e": [{"site": "K", "mean": 1.2, "tensor": [[1.43, 0, 0], [0, 1.08, 0], [0, 0, 1.08]]}, {"site": "Sb", "mean": 2.83}, {"site": "S", "mean": -1.61, "tensor": [[-1.61, -0.23, -0.23], [-0.23, -1.61, -0.23], [-0.23, -0.23, -1.61]]}]}, "structure": {"cell": {"a": 7.654}, "sites": [["K", "6b", 0, 0.5, 0.5], ["Sb", "2a", 0, 0, 0], ["S", "8c", 0.1779, 0.1779, 0.1779]], "relaxed_in": "r²SCAN+rVV10", "starting_structure": "a calculated one from the Materials Project"}, "ground_state": {"method": "r²SCAN+rVV10", "program": "dft", "energy_above_hull_meV_per_atom": 6, "magnetic_order": "none"}, "notes_on_the_results": {"notes": ["The remaining notes are on the crystal's structure and ground state.", "The crystal lies 6 meV per atom above another structure of this formula, a measured one (COD 8103946) in space group Cmc2_1."]}, "run_times": {"this_property": ["HSE06 single point (8 atoms, 3×3×3 k-mesh): 6 s on 16 vCPUs (AMD EPYC).", "HSE06 DFPT permittivity and Born charges with their ground state (8 atoms, 3×3×3 k-mesh, further k-points of its own for the field's response): 66 s on 16 vCPUs (Intel Xeon).", "Together these used 19 vCPU-minutes."]}}